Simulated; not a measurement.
{"material": "Pm-3m ZrRh₃(111) on P6₃/mmc V₂AlC(0001)", "family": "joints between two conductors", "design": {"substrate": "V2AlC", "film": "ZrRh3", "fit": 1}, "method": "One abrupt interface between two stoichiometric slabs in vacuum, at 0 K, with the film strained to the substrate. Indices are on the axes of each space group's standard setting. Each crystal was relaxed beforehand in r²SCAN+rVV10 in VASP. The learned potential PET-MAD ranked its faces and endings, and with D3 chose the arrangement, and but for magnetic metals and some other magnets set the film's thinning and inner displacements and each slab's far face, which DFT holds as they are. r²SCAN+rVV10 in our DFT code (PAW, 480 eV, dipole correction) relaxed up to 6 Å on each side of the interface, and the same atoms of each slab alone, for up to three pairs of endings. The values are those of the pair with the highest work of separation less the cost of its two cuts, which is the potential's less what the bare slabs gain in DFT.", "check_against_measurements": {"summary": "The works were compared with published values for 30 pairs. The 6 pairs of solid elements, whose values rest on estimated surface energies, were 0.27 J/m² off (root mean square), but the 24 of a metal on a carbide, nitride or boride, mostly measured as liquid drops and then raised by 28% (the median by which the solid metals' calculated surface energies exceed their liquids' measured surface tensions), were 1.3 J/m² too high on average, and their differences hardly beat predicting none (1.15 against 1.26 J/m²). The work functions of 41 faces, nearly all of elements, were 0.31 eV off, and 0.11 eV too low on average. Works between other compounds, and the distance, are unchecked. About a fifth of the library was added after this comparison: most of its magnets, ordered alloys and semimetals, every crystal of over 24 atoms, and those with Pr, Nd or a noble gas.", "properties": {"work of separation": {"bar": "missed, with an error in a change of 1.18 J/m², against a bar of 0.45 and 1.44 for predicting no change", "least_change_taken_as_resolved": "1.45 J/m²"}, "contact potential": {"bar": "missed, with an error in a change of 0.41 eV, against a bar of 0.30 and 0.82 for predicting no change", "least_change_taken_as_resolved": "0.45 eV"}}}, "warnings": ["Nothing tests how far the two crystals would react in time, or whether this interface could be grown. Other faces, endings or oxygen contents can give very different values."], "substrate": {"formula": "V2AlC", "space_group": "P6_3/mmc", "lattice_lengths_A": [2.88, 2.88, 13.097], "face": "(0001)", "cells_in_the_ending": 1, "outer_planes_before_relaxing": "V, C at 1.1 Å, V at 2.3 Å", "on_the_relaxed_bare_face": "each element's outermost atom lies at a depth of 0.0 Å for V, 1.0 Å for C and 4.4 Å for Al", "bare_work_function_eV": 4.91}, "film": {"formula": "ZrRh3", "space_group": "Pm-3m", "lattice_lengths_A": [3.922, 3.922, 3.922], "face": "(111)", "cells_in_the_ending": 1, "outer_planes_before_relaxing": "ZrRh₃, ZrRh₃ at 2.3 Å", "on_the_relaxed_bare_face": "each element's outermost atom lies at a depth of 0.0 Å for Rh and 0.1 Å for Zr", "note": "The lattice lengths are the unstrained crystal's, and the bare levels the strained film's.", "bare_work_function_eV": 4.43}, "fit": "1 cell of ZrRh₃(111) on 4 of V₂AlC(0001), with [01-1] along [11-20], in 28.7 Å² and 56 atoms; the film is strained by +3.8% and +3.8% in the plane and −2.2% along its normal", "values": {"work_of_separation_J_per_m2": 5.81, "shortest_distance_across_A": 2.61, "contact_potential_eV": -0.48}, "standard_errors": {}, "definitions": {"work_of_separation_J_per_m2": "The energy to part the interface into two relaxed slabs, with the film still strained.", "shortest_distance_across_A": "The shortest distance between an atom of the substrate and one of the film.", "contact_potential_eV": "The film's work function less the substrate's, on the bare faces that join."}, "search": ["the learned potential PET-MAD, with D3's dispersion, relaxed 32 placings of 2 pairs of endings, and has a work of separation of 6.31 J/m² for this one", "V₂AlC ends, before relaxing and in one cell of its face, in V, C at 1.1 Å, V at 2.3 Å", "ZrRh₃ ends, before relaxing and in one cell of its face, in ZrRh₃, ZrRh₃ at 2.3 Å"], "other_endings": ["in the same DFT with V₂AlC ending in Al, V at 2.1 Å, which ranks 0.54 J/m² behind: contact potential +0.18 eV and work of separation 5.30 J/m², with a bare work function of 4.25 eV for V₂AlC and Rh–Al nearest across (its joined cell's furthest atom, of Zr, moved 0.31 Å)"], "bonding": "shortest distance across 2.61 Å (Rh–V, the film's atom first); contacts within 1.17 times their covalent radii and 0.7 Å of both atoms' shortest: Rh–V 31.3 per nm² at 2.61–2.65 Å, Zr–V 10.4 per nm² at 2.98–2.99 Å", "structure": {"cell_A": [[5.759, 0.0, 0.0], [-2.88, 4.988, 0.0], [0.0, 0.0, 38.4]], "symbols": "Al V C V Al V C V Al V C V Al V C V Al V C V Al V C V Al V C V Al V C V Zr Rh Rh Rh Zr Rh Rh Rh Zr Rh Rh Rh Zr Rh Rh Rh Zr Rh Rh Rh Zr Rh Rh Rh", "substrate_atoms": 32, "positions_from_the_learned_potential_A": [[0.0, 1.67, 7.13], [1.44, 0.83, 9.33], [0.0, 0.0, 10.45], [0.0, 1.67, 11.59], [1.44, 0.83, 13.73], [0.0, 1.66, 15.89], [2.88, 4.98, 17.01], [1.46, 0.82, 18.11], [-1.44, 4.16, 7.13], [0.0, 3.33, 9.33], [-1.44, 2.5, 10.45], [-1.44, 4.16, 11.59], [0.0, 3.33, 13.73], [-1.45, 4.15, 15.89], [4.32, 2.49, 17.01], [0.0, 3.34, 18.11], [2.88, 1.67, 7.13], [4.32, 0.83, 9.33], [2.88, 0.0, 10.45], [2.88, 1.67, 11.59], [4.32, 0.83, 13.73], [2.88, 1.68, 15.89], [0.0, 4.99, 16.99], [4.3, 0.82, 18.11], [1.44, 4.16, 7.13], [2.88, 3.33, 9.33], [1.44, 2.5, 10.45], [1.44, 4.16, 11.59], [2.88, 3.33, 13.73], [1.45, 4.15, 15.89], [1.44, 2.49, 17.01], [2.88, 3.33, 18.22], [0.0, 4.98, 31.22], [2.88, 4.96, 31.27], [1.45, 2.49, 31.27], [4.31, 2.49, 31.27], [2.87, 3.31, 29.14], [-0.0, 3.33, 29.14], [4.31, 0.81, 29.13], [1.45, 0.81, 29.14], [-0.0, 1.65, 26.92], [2.88, 1.65, 26.92], [-1.44, 4.15, 26.92], [1.44, 4.15, 26.92], [-0.01, 4.98, 24.75], [2.88, 4.98, 24.71], [1.44, 2.49, 24.71], [4.31, 2.49, 24.71], [2.87, 3.32, 22.5], [-0.0, 3.35, 22.52], [4.29, 0.8, 22.52], [1.46, 0.81, 22.52], [-0.01, 1.65, 20.55], [2.88, 1.6, 20.2], [-1.4, 4.17, 20.2], [1.39, 4.17, 20.2]], "relaxed_positions_A": [[0.0, 1.67, 7.13], [1.44, 0.83, 9.33], [0.0, 0.0, 10.45], [0.0, 1.67, 11.59], [1.44, 0.83, 13.73], [-0.0, 1.66, 15.88], [2.88, 4.98, 17.01], [1.44, 0.83, 18.11], [-1.44, 4.16, 7.13], [0.0, 3.33, 9.33], [-1.44, 2.5, 10.45], [-1.44, 4.16, 11.59], [0.0, 3.33, 13.73], [-1.44, 4.15, 15.89], [4.32, 2.49, 17.01], [0.0, 3.33, 18.11], [2.88, 1.67, 7.13], [4.32, 0.83, 9.33], [2.88, 0.0, 10.45], [2.88, 1.67, 11.59], [4.32, 0.83, 13.73], [2.88, 1.67, 15.89], [-0.0, 4.99, 17.02], [4.32, 0.83, 18.11], [1.44, 4.16, 7.13], [2.88, 3.33, 9.33], [1.44, 2.5, 10.45], [1.44, 4.16, 11.59], [2.88, 3.33, 13.73], [1.44, 4.15, 15.89], [1.44, 2.49, 17.01], [2.88, 3.32, 18.21], [0.02, 4.98, 31.26], [2.89, 4.96, 31.31], [1.46, 2.49, 31.31], [4.32, 2.49, 31.31], [2.89, 3.31, 29.17], [0.01, 3.32, 29.17], [4.32, 0.81, 29.17], [1.46, 0.81, 29.17], [0.01, 1.65, 26.95], [2.89, 1.65, 26.95], [-1.43, 4.14, 26.95], [1.45, 4.14, 26.95], [0.01, 4.98, 24.78], [2.89, 4.98, 24.74], [1.45, 2.49, 24.74], [4.32, 2.49, 24.74], [2.88, 3.32, 22.5], [0.0, 3.37, 22.54], [4.27, 0.8, 22.54], [1.47, 0.81, 22.54], [-0.01, 1.67, 20.59], [2.87, 1.62, 20.19], [-1.41, 4.18, 20.19], [1.4, 4.17, 20.18]], "largest_force_eV_per_A": 0.02}, "run_times": ["structure search with the learned potential PET-MAD and D3 (56 atoms): 110 s on 16 vCPUs (AMD EPYC).", "r²SCAN+rVV10 relaxation of a slab in our DFT code, 5 runs (24 to 56 atoms): 24 to 169 s each on 16 vCPUs (AMD EPYC).", "r²SCAN+rVV10 single point of a slab in our DFT code, 5 runs (24 to 56 atoms): 9 to 128 s each on 16 vCPUs (AMD EPYC, Intel Xeon)."]}